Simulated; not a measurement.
{"material": "amorphous SiO₂/largely crystalline HfO₂ with an oxide layer of 50% B and 50% Lu", "family": "dipole layers between amorphous silica and largely crystalline hafnia", "design": {"dopant": "B", "codopant": "Lu", "share": 50}, "added_cations_1e14_per_cm2": {"B": 3.63, "Lu": 3.63}, "method": "Learned potentials made this structure. NEP89 quenched the two films, and PET-MAD relaxed them, and then, with every mass set to 25 u, melted the middle of the stack at 5000 K, held it at 3200 K for 4.5 ps, cooled it to 1400 K in 9 ps and then to 100 K, and relaxed it. r²SCAN at 500 eV (PAW, Γ point, dipole correction) then relaxed it for up to 12 steps, towards 0.12 eV/Å. Atoms tagged 0 stayed where the potentials put them, and those tagged 2 moved as one body. The undoped stacks' and crystalline oxides' values were calculated beforehand in the DFT code, with the same PAW files. A threshold shift is the vacuum step of a blank, which is the same stack with a layer of HfO₂, less this stack's.", "check_against_measurements": "This method missed its check: for six elements, differences between mean shifts were 0.32 V off, where 0.25 was allowed and predicting no change gives 0.44. That supports a large change's direction, and not its size. The other quantities are unchecked. No measured shift was compared for B. No measured shift was compared for Lu.", "limits": "There is no silicon channel, gate metal or fixed charge, and the layer was put at the interface by hand. The potentials have no explicit long-range electrostatics. PET-MAD's energies favour large dipoles more than r²SCAN's do, so it probably exaggerates differences between layers. The slab's free faces can set its gap. The melt's height is fixed by an assumed volume for each oxide, which the added thickness mostly repeats.", "note": "This is one small glass. Its step scatters from glass to glass by 0.6 to 1.2 V, depending on the layer, so only the mean of many is a prediction. A state's shares are as the DFT code divides it among the atoms, and another division would give other shares.", "zero_of_the_shifts": "The blank only adds HfO₂ to HfO₂, which should shift nothing, yet its vacuum step lies 0.26 ± 0.05 V from that of the stack with no layer, for an unknown cause. So the zero of these shifts is unsure by about that much, and those from the blank were mostly more negative than the measured ones. This layer's mean shift is negative from the blank and positive from the stack with no layer, so the calculation doesn't show which way it moves a threshold.", "threshold_shift_of_all_cells_V": {"mean": -0.141, "standard_error": 0.079, "cells": 125, "mean_from_the_stack_with_no_layer": 0.133}, "r2SCAN": {"vacuum_step_hafnia_less_silica_eV": -1.504, "slab_gap_eV": 3.962, "highest_filled_state_shares": {"Si": 0.01, "O": 0.9, "Hf": 0.01, "B": 0.03, "Lu": 0.05}, "lowest_empty_state_shares": {"Si": 0.0, "O": 0.39, "Hf": 0.61, "B": 0.0, "Lu": 0.0}, "threshold_shift_V": -0.362, "largest_force_left_eV_per_angstrom": 0.088, "dopants": {"B": {"effective_coordination_number": 2.91, "oxygen_bond_angstrom": 1.369, "share_of_its_oxygens_on_Si": 0.42, "share_of_its_oxygens_on_Hf": 0.5}, "Lu": {"effective_coordination_number": 5.68, "oxygen_bond_angstrom": 2.223, "share_of_its_oxygens_on_Si": 0.5, "share_of_its_oxygens_on_Hf": 0.5}}, "Si_O_Si_bridges": 41, "oxygens_on_one_Si": 14, "O_O_bonds": 0}, "structure_from_the_learned_potentials": {"cell_angstrom": [10.5, 10.5, 29.0], "elements": "Si O O O O Si O Si O O O O O O O O Si O O O O Si Si O Si Si Si Si O O O O O O O O O Si O O O Si Si O O O Si O Si Si Si Si O O Si O O O O O O O Si Si O O Si Si O Si O O O O O O O Hf O O O O O O Hf Hf Hf Hf Hf Hf Hf O O Hf Hf Hf Hf Hf Hf Hf Hf Hf Hf O O O O O Hf O O O Hf O O Hf O O O O O O O O O O O O O Hf O O Hf O O O O O Hf O O O O O B Lu O O O O O Lu B Lu O Lu O O O B O B O O", "tags": "00000110011001011111111110001000100000011011111001110100100101001111111022111212111212111222212111111221221221112122111222122212221122221112211211111111111111111111", "positions_angstrom": [[9.438, 1.567, 7.416], [3.667, 6.087, 7.575], [10.252, 8.343, 5.796], [7.912, 2.169, 7.569], [0.241, 3.894, 8.697], [0.866, 7.128, 11.486], [1.613, 1.371, 15.856], [0.986, 3.529, 7.324], [6.335, 0.138, 7.33], [7.701, 7.714, 10.402], [3.548, 7.526, 13.666], [3.45, 8.221, 9.099], [4.907, 9.695, 5.439], [1.364, 2.298, 10.714], [9.073, 8.654, 8.295], [6.957, 5.372, 11.278], [3.528, 7.185, 15.238], [7.144, 2.75, 11.253], [2.952, 2.913, 13.625], [2.493, 7.18, 11.423], [0.713, 5.545, 10.874], [6.39, 6.761, 10.708], [7.007, 0.074, 13.032], [4.918, 7.688, 15.868], [10.16, 4.964, 9.734], [6.342, 1.71, 7.686], [2.511, 9.424, 8.509], [1.383, 8.343, 5.999], [0.247, 7.54, 12.894], [2.467, 2.821, 7.446], [5.47, 8.047, 7.379], [5.261, 2.635, 6.87], [8.307, 1.106, 13.076], [9.355, 0.16, 6.635], [1.267, 4.969, 6.65], [10.402, 2.577, 6.56], [9.43, 6.233, 9.036], [3.481, 10.419, 5.85], [10.253, 1.352, 8.81], [1.77, 10.333, 9.618], [5.539, 6.453, 9.366], [2.72, 5.62, 6.329], [2.804, 2.197, 15.144], [9.2, 4.09, 10.686], [5.832, 1.739, 9.271], [5.23, 7.262, 11.734], [4.384, 3.557, 12.887], [7.583, 8.795, 6.05], [6.082, 9.27, 6.515], [5.856, 1.865, 10.886], [3.792, 6.727, 12.303], [9.136, 7.721, 9.584], [2.229, 6.995, 5.565], [10.244, 0.338, 11.333], [9.071, 9.065, 6.706], [2.196, 9.582, 5.28], [10.193, 10.074, 13.98], [1.453, 8.596, 7.605], [3.56, 4.339, 5.662], [6.121, 0.448, 11.705], [3.37, 10.364, 7.491], [10.482, 8.038, 10.438], [4.518, 7.212, 8.388], [3.714, 2.834, 6.349], [7.59, 9.097, 13.216], [2.271, 7.714, 16.096], [9.949, 0.77, 12.883], [7.876, 4.106, 11.596], [5.636, 3.412, 13.832], [0.684, 0.988, 10.12], [4.563, 2.655, 11.512], [3.457, 1.497, 5.419], [0.313, 9.861, 21.693], [3.818, 2.087, 21.902], [2.146, 5.952, 19.684], [3.403, 5.526, 15.176], [4.043, 1.149, 15.184], [7.316, 0.615, 23.282], [5.548, 5.839, 19.211], [7.312, 9.86, 21.695], [5.289, 0.38, 18.995], [7.701, 1.151, 18.785], [1.985, 3.451, 20.027], [5.564, 7.021, 23.713], [7.422, 4.96, 19.673], [3.816, 0.613, 23.281], [9.004, 2.558, 17.819], [9.206, 7.632, 18.024], [2.045, 7.324, 18.082], [2.064, 8.452, 22.178], [9.065, 3.205, 22.198], [9.063, 4.579, 23.667], [2.066, 1.765, 23.717], [9.203, 8.161, 14.041], [5.565, 8.451, 22.178], [0.546, 10.072, 19.552], [3.85, 9.598, 19.59], [5.792, 2.229, 18.417], [5.763, 7.038, 17.517], [3.773, 4.634, 19.538], [7.16, 9.859, 19.509], [7.314, 5.871, 23.292], [3.814, 5.872, 23.292], [5.618, 8.684, 20.182], [9.064, 7.02, 23.713], [5.563, 9.826, 23.645], [8.669, 6.264, 14.108], [2.062, 4.579, 23.666], [5.566, 3.203, 22.198], [9.111, 9.027, 19.773], [8.346, 4.115, 13.159], [2.361, 0.492, 19.186], [0.314, 5.871, 23.291], [5.622, 3.428, 20.146], [3.812, 4.611, 21.712], [0.315, 0.615, 23.281], [9.08, 3.568, 20.032], [7.181, 8.498, 18.012], [3.245, 5.426, 17.53], [0.313, 4.613, 21.711], [5.564, 4.58, 23.666], [7.315, 4.613, 21.712], [0.516, 8.915, 17.912], [0.315, 2.09, 21.902], [9.067, 9.824, 23.646], [2.063, 7.021, 23.711], [8.949, 1.55, 16.086], [3.815, 7.335, 21.896], [0.314, 7.334, 21.894], [9.065, 8.45, 22.178], [2.838, 3.478, 16.181], [9.032, 6.206, 19.777], [2.066, 3.204, 22.198], [9.066, 1.763, 23.72], [7.314, 7.334, 21.895], [7.316, 2.089, 21.903], [0.207, 3.664, 17.972], [7.259, 3.609, 18.212], [0.28, 4.937, 19.562], [5.567, 1.764, 23.72], [2.066, 9.826, 23.646], [1.994, 8.604, 20.022], [9.29, 8.472, 16.04], [3.81, 9.86, 21.693], [7.395, 5.094, 16.6], [1.208, 3.583, 12.362], [0.065, 4.862, 13.579], [3.966, 8.095, 18.288], [10.437, 1.028, 18.28], [8.257, 4.156, 16.087], [6.085, 5.311, 16.362], [7.55, 2.707, 14.71], [5.386, 1.206, 15.322], [1.891, 2.311, 18.092], [3.796, 5.049, 12.398], [10.415, 0.006, 16.138], [0.258, 6.332, 17.949], [3.949, 2.977, 18.349], [6.238, 0.62, 14.39], [9.285, 5.133, 13.691], [5.995, 1.893, 16.33], [3.204, 4.817, 16.294], [0.193, 2.086, 13.337], [7.853, 6.079, 17.549]]}, "structure_after_r2SCAN": {"cell_angstrom": [10.5, 10.5, 29.0], "elements": "Si O O O O Si O Si O O O O O O O O Si O O O O Si Si O Si Si Si Si O O O O O O O O O Si O O O Si Si O O O Si O Si Si Si Si O O Si O O O O O O O Si Si O O Si Si O Si O O O O O O O Hf O O O O O O Hf Hf Hf Hf Hf Hf Hf O O Hf Hf Hf Hf Hf Hf Hf Hf Hf Hf O O O O O Hf O O O Hf O O Hf O O O O O O O O O O O O O Hf O O Hf O O O O O Hf O O O O O B Lu O O O O O Lu B Lu O Lu O O O B O B O O", "tags": "00000110011001011111111110001000100000011011111001110100100101001111111022111212111212111222212111111221221221112122111222122212221122221112211211111111111111111111", "positions_angstrom": [[9.438, 1.567, 7.416], [3.667, 6.087, 7.575], [10.252, 8.343, 5.796], [7.912, 2.169, 7.569], [0.241, 3.894, 8.697], [0.945, 7.13, 11.431], [1.775, 1.411, 15.784], [0.986, 3.529, 7.324], [6.335, 0.138, 7.33], [7.731, 7.721, 10.386], [3.622, 7.554, 13.593], [3.45, 8.221, 9.099], [4.907, 9.695, 5.439], [1.417, 2.31, 10.659], [9.073, 8.654, 8.295], [6.993, 5.374, 11.254], [3.743, 7.193, 15.148], [7.202, 2.758, 11.231], [3.056, 2.937, 13.564], [2.568, 7.161, 11.358], [0.768, 5.558, 10.824], [6.43, 6.76, 10.673], [7.121, 0.073, 12.982], [5.152, 7.706, 15.728], [10.184, 4.977, 9.722], [6.342, 1.71, 7.686], [2.511, 9.424, 8.509], [1.383, 8.343, 5.999], [0.368, 7.537, 12.855], [2.467, 2.821, 7.446], [5.47, 8.047, 7.379], [5.261, 2.635, 6.87], [8.406, 1.125, 13.031], [9.355, 0.16, 6.635], [1.267, 4.969, 6.65], [10.402, 2.577, 6.56], [9.43, 6.233, 9.036], [3.481, 10.419, 5.85], [10.253, 1.352, 8.81], [1.786, 10.334, 9.614], [5.554, 6.445, 9.348], [2.72, 5.62, 6.329], [2.966, 2.223, 15.07], [9.248, 4.111, 10.695], [5.861, 1.733, 9.265], [5.298, 7.298, 11.696], [4.487, 3.572, 12.828], [7.583, 8.795, 6.05], [6.082, 9.27, 6.515], [5.921, 1.861, 10.87], [3.867, 6.737, 12.242], [9.166, 7.724, 9.578], [2.229, 6.995, 5.565], [10.289, 0.348, 11.296], [9.071, 9.065, 6.706], [2.196, 9.582, 5.28], [10.322, 10.089, 13.914], [1.453, 8.596, 7.605], [3.56, 4.339, 5.662], [6.209, 0.445, 11.676], [3.37, 10.364, 7.491], [10.524, 8.037, 10.412], [4.518, 7.212, 8.388], [3.714, 2.834, 6.349], [7.726, 9.102, 13.143], [2.501, 7.7, 16.033], [10.043, 0.793, 12.841], [7.919, 4.117, 11.585], [5.743, 3.378, 13.758], [0.716, 1.002, 10.091], [4.619, 2.647, 11.468], [3.457, 1.497, 5.419], [0.583, 9.933, 21.581], [4.087, 2.159, 21.789], [2.414, 5.991, 19.589], [3.654, 5.53, 15.088], [4.194, 1.17, 15.113], [7.586, 0.686, 23.169], [5.8, 5.885, 19.09], [7.582, 9.932, 21.582], [5.559, 0.401, 18.86], [7.955, 1.195, 18.708], [2.232, 3.497, 19.921], [5.834, 7.093, 23.6], [7.671, 4.997, 19.555], [4.085, 0.685, 23.168], [9.259, 2.588, 17.728], [9.453, 7.658, 17.932], [2.294, 7.367, 18.003], [2.334, 8.524, 22.065], [9.335, 3.277, 22.085], [9.332, 4.651, 23.554], [2.335, 1.836, 23.605], [9.332, 8.174, 13.981], [5.834, 8.523, 22.065], [0.812, 10.109, 19.44], [4.125, 9.635, 19.473], [6.044, 2.262, 18.317], [6.011, 7.083, 17.391], [4.042, 4.677, 19.427], [7.424, 9.894, 19.394], [7.583, 5.943, 23.179], [4.084, 5.944, 23.179], [5.883, 8.729, 20.071], [9.333, 7.092, 23.6], [5.833, 9.898, 23.532], [8.758, 6.296, 14.055], [2.332, 4.651, 23.554], [5.835, 3.275, 22.086], [9.375, 9.062, 19.674], [8.41, 4.143, 13.137], [2.627, 0.517, 19.056], [0.584, 5.942, 23.178], [5.898, 3.481, 20.036], [4.082, 4.683, 21.6], [0.585, 0.686, 23.168], [9.342, 3.614, 19.926], [7.436, 8.53, 17.904], [3.52, 5.441, 17.439], [0.583, 4.684, 21.598], [5.834, 4.651, 23.553], [7.584, 4.685, 21.599], [0.767, 8.957, 17.804], [0.584, 2.161, 21.789], [9.337, 9.896, 23.533], [2.333, 7.092, 23.598], [9.132, 1.546, 16.022], [4.084, 7.407, 21.783], [0.583, 7.406, 21.781], [9.334, 8.522, 22.065], [3.057, 3.493, 16.113], [9.276, 6.246, 19.677], [2.336, 3.275, 22.085], [9.335, 1.835, 23.607], [7.584, 7.406, 21.782], [7.586, 2.161, 21.79], [0.454, 3.707, 17.865], [7.517, 3.637, 18.1], [0.538, 4.976, 19.455], [5.837, 1.836, 23.607], [2.335, 9.898, 23.533], [2.265, 8.649, 19.91], [9.51, 8.473, 15.961], [4.079, 9.932, 21.58], [7.646, 5.131, 16.478], [1.287, 3.606, 12.304], [0.145, 4.872, 13.545], [4.232, 8.132, 18.172], [10.684, 1.071, 18.202], [8.491, 4.182, 15.963], [6.333, 5.351, 16.258], [7.7, 2.69, 14.668], [5.535, 1.217, 15.254], [2.136, 2.348, 18.007], [3.905, 5.062, 12.336], [10.607, 0.01, 16.059], [0.518, 6.376, 17.873], [4.2, 2.998, 18.279], [6.374, 0.582, 14.356], [9.366, 5.152, 13.654], [6.154, 1.927, 16.245], [3.455, 4.828, 16.209], [0.297, 2.101, 13.293], [8.111, 6.106, 17.434]]}, "run_times": ["melt and quench of 2 cells with the learned potential PET-MAD, 64 runs (164 atoms): 3,859 to 5,714 s each on 4 vCPUs (AMD EPYC, Intel Xeon).", "r²SCAN relaxation, 127 runs (164 atoms): 118 to 786 s each on 16 vCPUs (AMD EPYC, Intel Xeon).", "HSE06 single point, 4 runs (164 atoms): 453 to 815 s each on 16 vCPUs (AMD EPYC, Intel Xeon)."]}